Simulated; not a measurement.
{"formula": "Ce2Pd2Pb", "space_group": "P4/mbm", "property": "a calculation that gave no result", "of": {"calculation": "a swap", "settings": {"elements": "metals"}}, "method": {"name": "a swap, for the crystal as relaxed in r²SCAN", "program": "dft"}, "notes": ["The remaining notes are on the crystal's structure and ground state.", "r²SCAN leaves the 4f electron of trivalent Ce at the Fermi level, which can make an insulator a metal. A partly filled 4f shell has several states in r²SCAN, and a calculation can end in one that is up to 0.1 eV per atom above the lowest.", "r²SCAN can give a metal moments that are too large, or that the real one lacks, and can choose the wrong order."], "structure": {"cell": {"a": 7.956, "c": 3.85}, "sites": [["Ce", "4g", 0.1788, 0.6788, 0], ["Pd", "4h", 0.3759, 0.8759, 0.5], ["Pb", "2b", 0, 0, 0.5]], "relaxed_in": "r²SCAN", "starting_structure": "a measured one from the Crystallography Open Database"}, "ground_state": {"method": "r²SCAN", "program": "dft", "energy_above_hull_meV_per_atom": 0, "magnetic_order": "antiferromagnetic"}, "notes_on_the_results": {"notes": ["It was stopped before it finished."]}, "run_times": {"this_calculation": ["The learned potential PET-OMat, relaxations of a supercell with an antisite pair (80 atoms, 94 defect positions): 2.8 min on 16 vCPUs (AMD EPYC).", "r²SCAN relaxation in a fixed cell, 61 runs (80 atoms, 8 k-points, spin-polarised): from 15 min (5 steps) to 1.9 h (32 steps) on 16 vCPUs (Intel Xeon), summing to 45 h.", "r²SCAN single point, with its SCF unconverged (40 atoms, 144 k-points, spin-polarised): 1.9 h on 16 vCPUs (Intel Xeon).", "r²SCAN single point, 79 runs (80 atoms, 8 k-points, spin-polarised): 11 to 79 min each on 16 vCPUs (Intel Xeon), summing to 31 h.", "Together these used 1242 vCPU-hours."]}}